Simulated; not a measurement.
{"formula": "U2Mn3Si5", "space_group": "P4/mnc", "property": "Bader charges", "method": {"name": "r²SCAN, with Bader's analysis of the density", "program": "our DFT code", "known_error": "In our tests on over 100 crystals, our DFT code's and VASP's mean charges of an element differed by 0.01 e in the median, and by about 0.3 e at most, in perchlorates, where our DFT code's match a calculation with all the electrons."}, "notes": ["Sites are numbered by element in the order of the structure's list, and are given only where an element's atoms differ by 0.05 e or more.", "A Bader charge is not an oxidation state: in a salt it's usually smaller, and in an alloy it also counts how the atoms share the space.", "Our own script averages the atoms' charges, and gives any maximum of the density on a bond between two like atoms of a non-metal or metalloid to those atoms.", "Electrons between the atoms, as in an electride, count as an atom's unless the density has a maximum there.", "The values leave out spin–orbit coupling.", "The remaining notes are on the crystal's structure and ground state.", "A partly filled 5f shell has several states in r²SCAN, and a calculation can end in one that is up to 0.1 eV per atom above the lowest, with another gap and another ranking of the magnetic orders. In our tests, r²SCAN's volumes for metals with moments on uranium ran from 4% too small to 7% too large.", "DFT can miss strong correlation in the 5f bands of uranium, so the real states at the Fermi level may be quite different.", "r²SCAN can give a metal moments that are too large, or that the real one lacks, and can choose the wrong order."], "caution": "The crystal's structure or ground state is in some doubt; see the notes after the results.", "structure": {"cell": {"a": 10.697, "c": 5.397}, "sites": [["U", "8h", 0.0701, 0.2357, 0], ["Mn", "4d", 0, 0.5, 0.25], ["Mn", "8h", 0.3581, 0.6263, 0], ["Si", "4e", 0, 0, 0.2494], ["Si", "8g", 0.1771, 0.6771, 0.25], ["Si", "8h", 0.1841, 0.4801, 0]], "relaxed_in": "r²SCAN", "starting_structure": "a calculated one from the Materials Project"}, "values": {"mean_charges_e": {"U": 1.33, "Mn": 0.12, "Si": -0.6}, "charges_of_unlike_sites_e": {"Si1": -0.76, "Si2": -0.53, "Si3": -0.6}, "mean_basin_volumes_Å3": {"U": 19.9, "Mn": 11.9, "Si": 15.8}}, "ground_state": {"method": "r²SCAN", "program": "our DFT code", "energy_above_hull_meV_per_atom": 0, "magnetic_order": "antiferromagnetic", "kind_of_order_is_decided_in_this_method": false}, "notes_on_the_results": {"notes": ["The remaining notes are on the crystal's structure and ground state.", "The ground state's moments on uranium are the spins alone, without the orbital moments that spin–orbit coupling brings. The real moments on uranium, and their order, may be quite different, and in many such metals they vanish.", "The magnetic order is undecided, since the lowest states are too close to rank with confidence."]}, "run_times": {"this_property": ["Our DFT code, r²SCAN single point with Bader charges (40 atoms, 160 k-points, spin-polarised): 7.8 min on 16 vCPUs (Intel Xeon)."]}}